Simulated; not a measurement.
{"material": "amorphous Sc₀.₈La₀.₂O₁.₀₉N₀.₂₇ on GaN", "family": "amorphous insulators on GaN and silicon carbide", "design": {"channel": "GaN", "host": "Sc", "guest": "La", "share": 0.2, "nitrogen": 0.2}, "what": "one cell of amorphous Sc₀.₈La₀.₂O₁.₀₉N₀.₂₇", "formula": "La9Sc35N12O48", "method": "Quenched from the melt with the learned potential PET-MAD, which also gave the vibrations, and relaxed with its cell in r²SCAN (our DFT code). The gap with vibrations is from one snapshot, so its difference from the gap at rest is noisy. A gap is at Γ. It passes over one filled level for every 20 anions, and up to as many empty ones that are spread over fewer than ten atoms. The optical permittivity is from r²SCAN in VASP.", "check_against_measurements": {"summary": "Barriers for holes were compared with 18 photoemission values from three groups, mostly of simple oxides on GaN. A change of insulator within one group's values was 0.63 eV off, against 1.03 eV for predicting no change, but among the metal oxides alone it was hardly better than predicting no change. Barriers for electrons failed the same check (1.6 eV off, no better than no change), and oxynitrides, the interface's own dipole and the other properties are unchecked.", "properties": {"barrier for holes": {"bar": "missed, with an error in a change of 0.63 eV, where 0.5 was allowed and predicting no change gives 1.03", "least_change_taken_as_resolved": "0.65 eV"}}, "failed": {"barrier for electrons": "an error in a change of 1.63 eV, against a bar of 0.50 and 1.60 for predicting no change"}}, "known_limit": "Against 12 measured cases on GaN and SiC, ten of this method's conduction edges were within about 0.8 eV, as often high as low. MgO's was about 3 eV too low, and that of an oxide of Al and Ti 1.5 eV too high. So a change in the barrier for electrons between insulators was no better than predicting none.", "caveats": ["By our own rule, a cell is partly crystallised if its cations' strongest Bragg peak is over half a perfect crystal's. Glassy ones have 0.15 to 0.4 of it, and some lie between.", "The hybrid's gaps of these glasses can miss those of real films by about 2 eV either way. Silica's is 9.9 eV against a measured 8.9 (Afanas'ev and Stesmans, 2000), and MgO's barriers on GaN are 2.3 eV for holes and 0.1 for electrons, against a measured 1.2 and 2.8 (Supardan and colleagues, 2019)."], "quench_ps": 13.8, "partly_crystallised": false, "gap_ev": {"r2scan": 3.147, "hse06": 4.036, "dielectric_dependent_pbe0": 4.427, "dielectric_dependent_pbe0_with_vibrations": 4.213}, "cations": {"La": {"anions_around": 6.778, "median_bond_angstrom": 2.519}, "Sc": {"anions_around": 5.486, "median_bond_angstrom": 2.12}}, "largest_force_left_ev_angstrom": 0.039, "structure_from_learned_potential": {"lattice_angstrom": [[11.303, 0.0, 0.0], [0.0, 11.303, 0.0], [0.0, 0.0, 11.303]], "sites_fractional": [["O", 0.0833, 0.943, 0.7924], ["Sc", 0.599, 0.054, 0.8084], ["Sc", 0.7075, 0.7958, 0.2881], ["Sc", 0.8248, 0.436, 0.0541], ["O", 0.3821, 0.9807, 0.4033], ["O", 0.899, 0.49, 0.4981], ["Sc", 0.7953, 0.3357, 0.8083], ["Sc", 0.805, 0.8768, 0.7341], ["La", 0.1148, 0.2184, 0.1446], ["Sc", 0.2694, 0.9079, 0.285], ["O", 0.6353, 0.9279, 0.2023], ["N", 0.6777, 0.4319, 0.1666], ["Sc", 0.5076, 0.9864, 0.5505], ["Sc", 0.4503, 0.6699, 0.3767], ["O", 0.2499, 0.7615, 0.7525], ["O", 0.1227, 0.5512, 0.3355], ["O", 0.1983, 0.2201, 0.8055], ["O", 0.1403, 0.4397, 0.6969], ["Sc", 0.3491, 0.765, 0.6061], ["O", 0.5823, 0.6673, 0.2539], ["Sc", 0.72, 0.8663, 0.0298], ["La", 0.989, 0.1158, 0.6997], ["O", 0.4344, 0.9063, 0.6991], ["O", 0.3076, 0.1971, 0.073], ["N", 0.9052, 0.4669, 0.8847], ["Sc", 0.9935, 0.5291, 0.6529], ["O", 0.304, 0.6205, 0.4966], ["Sc", 0.9629, 0.4733, 0.3234], ["O", 0.6252, 0.0741, 0.4239], ["Sc", 0.5538, 0.4659, 0.7569], ["N", 0.7588, 0.672, 0.0199], ["O", 0.4608, 0.3771, 0.0284], ["Sc", 0.4264, 0.0509, 0.0243], ["N", 0.6715, 0.9705, 0.6558], ["Sc", 0.6106, 0.268, 0.9991], ["N", 0.4018, 0.1379, 0.5955], ["O", 0.4986, 0.7916, 0.5008], ["Sc", 0.0782, 0.8024, 0.6705], ["O", 0.3483, 0.63, 0.9999], ["Sc", 0.341, 0.2966, 0.9131], ["N", 0.8497, 0.9302, 0.9098], ["Sc", 0.1533, 0.7119, 0.4173], ["Sc", 0.8646, 0.1097, 0.9762], ["O", 0.4248, 0.2044, 0.3353], ["Sc", 0.0579, 0.3625, 0.8484], ["O", 0.8874, 0.0461, 0.3446], ["La", 0.5124, 0.2968, 0.5074], ["O", 0.019, 0.6811, 0.5388], ["O", 0.6933, 0.3458, 0.4091], ["La", 0.4308, 0.7965, 0.8884], ["O", 0.8644, 0.1676, 0.5356], ["N", 0.7927, 0.6949, 0.6986], ["Sc", 0.7811, 0.0016, 0.5013], ["N", 0.4918, 0.6384, 0.7369], ["O", 0.8285, 0.6244, 0.3104], ["O", 0.9283, 0.3431, 0.6838], ["O", 0.4645, 0.4817, 0.36], ["O", 0.554, 0.1674, 0.1405], ["O", 0.9583, 0.2187, 0.8808], ["Sc", 0.0278, 0.8995, 0.9581], ["O", 0.2623, 0.3968, 0.2173], ["O", 0.152, 0.0868, 0.3117], ["O", 0.29, 0.3292, 0.483], ["O", 0.7177, 0.1766, 0.866], ["O", 0.1367, 0.1544, 0.5598], ["Sc", 0.2822, 0.4669, 0.3837], ["Sc", 0.8353, 0.6704, 0.4972], ["Sc", 0.982, 0.9488, 0.234], ["Sc", 0.5128, 0.0402, 0.2772], ["N", 0.011, 0.042, 0.0789], ["O", 0.0318, 0.7308, 0.0271], ["La", 0.2718, 0.5656, 0.8055], ["Sc", 0.0122, 0.1573, 0.4166], ["O", 0.3835, 0.9663, 0.1722], ["La", 0.2736, 0.0245, 0.7436], ["O", 0.6595, 0.4215, 0.9034], ["La", 0.7582, 0.2133, 0.267], ["O", 0.2013, 0.844, 0.5399], ["O", 0.9673, 0.5057, 0.1433], ["O", 0.8004, 0.2523, 0.0681], ["La", 0.5643, 0.566, 0.061], ["Sc", 0.41, 0.299, 0.1839], ["O", 0.3121, 0.9601, 0.9275], ["Sc", 0.2912, 0.1362, 0.4453], ["N", 0.3905, 0.3883, 0.7514], ["Sc", 0.8751, 0.6447, 0.8652], ["O", 0.0986, 0.8304, 0.2914], ["O", 0.1876, 0.4196, 0.9575], ["O", 0.765, 0.8289, 0.4481], ["O", 0.66, 0.6024, 0.4943], ["Sc", 0.6154, 0.7134, 0.6245], ["O", 0.8485, 0.8437, 0.1803], ["O", 0.6771, 0.3612, 0.6626], ["O", 0.4768, 0.1712, 0.8925], ["Sc", 0.6603, 0.5111, 0.3303], ["Sc", 0.2571, 0.303, 0.6555], ["La", 0.1859, 0.5767, 0.1142], ["N", 0.574, 0.9369, 0.9435], ["N", 0.9657, 0.2924, 0.311], ["O", 0.9256, 0.9327, 0.6164], ["Sc", 0.814, 0.3405, 0.5437], ["O", 0.309, 0.7298, 0.289], ["O", 0.0359, 0.657, 0.7735], ["Sc", 0.8989, 0.6798, 0.1371]]}, "structure_after_r2scan": {"lattice_angstrom": [[11.186, 0.201, -0.164], [0.201, 11.097, -0.125], [-0.164, -0.125, 11.625]], "sites_fractional": [["O", 0.0806, 0.9499, 0.7924], ["Sc", 0.5913, 0.0449, 0.807], ["Sc", 0.7121, 0.7955, 0.2828], ["Sc", 0.8224, 0.4389, 0.053], ["O", 0.3835, 0.9763, 0.3991], ["O", 0.9045, 0.4885, 0.4951], ["Sc", 0.7892, 0.3357, 0.8101], ["Sc", 0.8153, 0.8768, 0.7296], ["La", 0.1106, 0.2201, 0.1456], ["Sc", 0.2691, 0.9086, 0.2799], ["O", 0.6349, 0.9313, 0.2027], ["N", 0.6791, 0.4294, 0.1688], ["Sc", 0.5079, 0.9798, 0.5516], ["Sc", 0.4533, 0.6715, 0.3807], ["O", 0.2542, 0.7691, 0.7529], ["O", 0.1232, 0.5535, 0.3407], ["O", 0.1933, 0.2225, 0.7988], ["O", 0.1311, 0.4431, 0.7011], ["Sc", 0.3575, 0.7535, 0.6141], ["O", 0.5819, 0.6697, 0.2587], ["Sc", 0.7265, 0.8636, 0.0308], ["La", 0.994, 0.124, 0.69], ["O", 0.4472, 0.909, 0.7083], ["O", 0.3052, 0.1983, 0.071], ["N", 0.8998, 0.4693, 0.8903], ["Sc", 0.9829, 0.5408, 0.655], ["O", 0.3095, 0.622, 0.4928], ["Sc", 0.966, 0.4733, 0.323], ["O", 0.6175, 0.0775, 0.4314], ["Sc", 0.5422, 0.4612, 0.7626], ["N", 0.7617, 0.6673, 0.0259], ["O", 0.4569, 0.378, 0.0322], ["Sc", 0.4289, 0.0464, 0.0271], ["N", 0.6766, 0.9711, 0.6545], ["Sc", 0.6069, 0.2643, 0.9966], ["N", 0.3998, 0.1345, 0.5945], ["O", 0.4994, 0.7882, 0.5116], ["Sc", 0.0828, 0.8083, 0.669], ["O", 0.3473, 0.6341, 0.0029], ["Sc", 0.3325, 0.2986, 0.9172], ["N", 0.8528, 0.9146, 0.9079], ["Sc", 0.1552, 0.7168, 0.4216], ["Sc", 0.8641, 0.1067, 0.9651], ["O", 0.4164, 0.2039, 0.3318], ["Sc", 0.0528, 0.3639, 0.8466], ["O", 0.8855, 0.0451, 0.3431], ["La", 0.5178, 0.2861, 0.5029], ["O", 0.0233, 0.6837, 0.5417], ["O", 0.6941, 0.3419, 0.4059], ["La", 0.4387, 0.791, 0.8865], ["O", 0.8648, 0.1748, 0.5307], ["N", 0.8041, 0.6894, 0.6946], ["Sc", 0.7806, 0.0053, 0.5011], ["N", 0.4918, 0.6375, 0.7286], ["O", 0.8348, 0.6272, 0.3091], ["O", 0.9182, 0.3526, 0.6882], ["O", 0.469, 0.4811, 0.3577], ["O", 0.5543, 0.1681, 0.1408], ["O", 0.9509, 0.2172, 0.8718], ["Sc", 0.0357, 0.8948, 0.9536], ["O", 0.2617, 0.4005, 0.2176], ["O", 0.1489, 0.0788, 0.3101], ["O", 0.2937, 0.3341, 0.4882], ["O", 0.7107, 0.1727, 0.8633], ["O", 0.1364, 0.1614, 0.5529], ["Sc", 0.286, 0.467, 0.3841], ["Sc", 0.8394, 0.6743, 0.489], ["Sc", 0.9843, 0.9519, 0.23], ["Sc", 0.5091, 0.0403, 0.2807], ["N", 0.0104, 0.039, 0.0745], ["O", 0.0327, 0.7226, 0.024], ["La", 0.2525, 0.5728, 0.8178], ["Sc", 0.0103, 0.1573, 0.4121], ["O", 0.3802, 0.9678, 0.1721], ["La", 0.2773, 0.0228, 0.7471], ["O", 0.653, 0.4204, 0.9077], ["La", 0.758, 0.2132, 0.2567], ["O", 0.2056, 0.8466, 0.5463], ["O", 0.97, 0.499, 0.1452], ["O", 0.8011, 0.2494, 0.0616], ["La", 0.5598, 0.5667, 0.0692], ["Sc", 0.4093, 0.297, 0.1813], ["O", 0.3144, 0.9557, 0.928], ["Sc", 0.2888, 0.1369, 0.4464], ["N", 0.3789, 0.3917, 0.7647], ["Sc", 0.8819, 0.6507, 0.8742], ["O", 0.098, 0.8249, 0.2875], ["O", 0.1819, 0.4222, 0.9582], ["O", 0.7635, 0.8331, 0.4412], ["O", 0.669, 0.6001, 0.4904], ["Sc", 0.624, 0.7021, 0.6269], ["O", 0.8508, 0.8458, 0.178], ["O", 0.6671, 0.3641, 0.6628], ["O", 0.4699, 0.1663, 0.8948], ["Sc", 0.6587, 0.507, 0.3307], ["Sc", 0.2574, 0.3079, 0.6563], ["La", 0.1924, 0.5811, 0.123], ["N", 0.5766, 0.9351, 0.9455], ["N", 0.9686, 0.2888, 0.3019], ["O", 0.9287, 0.9336, 0.6125], ["Sc", 0.8081, 0.3505, 0.5472], ["O", 0.3104, 0.7244, 0.2877], ["O", 0.0405, 0.6666, 0.7778], ["Sc", 0.9066, 0.678, 0.1394]]}, "run_times": ["r²SCAN and HSE06 on the channel's crystal in our DFT code (4 atoms): 11 s on 16 vCPUs (Intel Xeon).", "melt, quench and vibrations of the glass with PET-MAD, 6 runs (104 atoms): 1,725 to 2,470 s each on 4 vCPUs (AMD EPYC).", "r²SCAN relaxation of the glass in our DFT code, 6 runs (104 atoms): 177 to 760 s each on 16 vCPUs (Intel Xeon).", "levels of the glass in our DFT code, once with HSE06 and twice with dielectric-dependent PBE0, 6 runs (104 atoms): 423 to 612 s each on 16 vCPUs (Intel Xeon).", "melt and quench of the insulator on the channel with PET-MAD, 10 runs (285 atoms): 744 to 4,733 s each on 16 vCPUs (AMD EPYC, Intel Xeon).", "r²SCAN relaxation of the stack in our DFT code, 10 runs (375 atoms): 665 to 1,162 s each on 16 vCPUs (Intel Xeon)."]}